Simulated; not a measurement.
{"formula": "CaFe2(SeO3)4", "space_group": "P1", "property": "magnetic ground state among collinear orders", "method": {"name": "r²SCAN+U (U = 2.5 eV on Fe)", "program": "dft", "known_error": "On oxides and halides with a U in our tests, it told rightly whether a magnet has a net moment or is an antiferromagnet in 158 of 184, missed measured ordered moments by 0.3 μB on average, and gave an order to 10 of 11 that really have none. Its competing phases and elements may have used one too. Put on one zero, their energies agreed within 0.13 meV per atom in nine of ten, but about one magnetic run in fifty ended in another state."}, "notes": ["The moments are spins alone, and a site's is that within a sphere whose radius is about 0.4 of its atom's shortest bond.", "A label such as Fe1 counts that element's sites, in the structure's order.", "In our tests on oxides, the gap in r²SCAN with a U missed measured ones by 0.5 eV on average, and was about as often too wide as too narrow."], "caution": "Some of these results are doubtful; see the notes after them.", "values": {"magnetic_order": "antiferromagnetic", "kind_of_order_is_decided_in_this_method": true, "net_moment_μB_per_formula_unit": 0.0, "site_moments_μB": {"Fe1": [4.0, -4.0], "Fe2": [4.0, -4.0], "O1": [0.07, -0.07], "O2": [0.07, -0.07], "O3": [0.08, -0.08], "O4": [0.06, -0.06], "O5": [0.08, -0.08], "O6": [0.08, -0.08], "O7": [0.09, -0.09], "O8": [0.08, -0.08], "O9": [0.08, -0.08], "O10": [0.06, -0.06], "O11": [0.07, -0.07], "O12": [0.07, -0.07]}, "list_of_orders": [{"order": "the ground state's order (spins opposed in none of the Fe1–Fe2 pairs at 5.20 Å, all of the Fe1–Fe1 pairs at 5.21 Å, none of the Fe1–Fe2 pairs at 5.30 Å, none at 5.72 Å and all at 5.87 Å)", "energy_meV_per_magnetic_atom": -12.4}, {"order": "spins opposed in all of the Fe1–Fe2 pairs at 5.20 Å, none of the Fe1–Fe1 pairs at 5.21 Å, all of the Fe1–Fe2 pairs at 5.30 Å, all at 5.72 Å and all at 5.87 Å", "energy_meV_per_magnetic_atom": -11.7}, {"order": "spins opposed in none of the Fe1–Fe2 pairs at 5.20 Å, all of the Fe1–Fe1 pairs at 5.21 Å, none of the Fe1–Fe2 pairs at 5.30 Å, all at 5.72 Å and none at 5.87 Å", "energy_meV_per_magnetic_atom": -9.9}, {"order": "parallel spins", "energy_meV_per_magnetic_atom": 0}]}, "structure": {"cell": {"a": 5.213, "b": 6.705, "c": 7.518, "alpha": 93.88, "beta": 92.56, "gamma": 96.55}, "sites": [["Ca", "1a", -0.0124, -0.0005, 0.0009], ["Fe", "1a", 0.1003, 0.9895, 0.4758], ["Fe", "1a", 0.5905, 0.4881, 0.9711], ["Se", "1a", 0.0781, 0.4379, 0.7191], ["Se", "1a", 0.1125, 0.5389, 0.2294], ["Se", "1a", 0.5899, 0.7921, 0.6473], ["Se", "1a", 0.6021, 0.1822, 0.2952], ["O", "1a", 0.0913, 0.6977, 0.4108], ["O", "1a", 0.1013, 0.2808, 0.5359], ["O", "1a", 0.2294, 0.3231, 0.888], ["O", "1a", 0.2975, 0.0606, 0.2493], ["O", "1a", 0.4257, 0.992, 0.621], ["O", "1a", 0.4315, 0.5866, 0.1888], ["O", "1a", 0.5329, 0.7515, 0.8661], ["O", "1a", 0.6799, 0.2347, 0.0812], ["O", "1a", 0.7587, 0.3866, 0.7574], ["O", "1a", 0.7855, 0.9879, 0.3039], ["O", "1a", 0.8975, 0.9163, 0.6898], ["O", "1a", 0.9526, 0.6508, 0.0624]], "relaxed_in": "r²SCAN+U (U = 2.5 eV on Fe)", "starting_structure": "a guess, made by putting other elements into another crystal's structure, and relaxing or resizing it with learned potentials"}, "ground_state": {"method": "r²SCAN+U", "program": "dft", "energy_above_hull_meV_per_atom": 4}, "notes_on_the_results": {"notes": ["By their coarse meshes of k-points, the list's energies can be several meV off.", "Spins are opposed in all of the Fe1–Fe1 pairs at 5.21 Å and in all of the Fe2–Fe2 pairs at 5.21 Å. The spins form alternating (1 −1 0) layers, 4.3 Å apart.", "This is the lowest state found from 17 collinear starts. The list's distances and energies, per Fe, are from rougher runs with fewer k-points, on the structure relaxed from parallel spins. With the full k-points, and relaxed only where that promised a gain, this state lies 12.4 meV per Fe below parallel spins. Relaxing this order promised next to no gain, so its structure is the one to which the parallel start relaxed. The list leaves out further states, from −9.3 up."]}}